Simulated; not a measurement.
{"formula": "SrAu4ZnIn", "space_group": "I-4m2", "property": "Mössbauer parameters", "of": {"nucleus": "197Au"}, "method": {"name": "r²SCAN", "program": "dft", "known_error": "Those of linear gold(I) were 11 to 38% too small, and those of square-planar gold(III) up to 1.9 mm/s off, most of all where the measured one is near zero."}, "notes": ["Spin–orbit coupling is left out, which can move the gradients at and beside Au and In. In our tests it moved some heavy elements' by next to nothing, and Bi's in Bi₂Se₃ by over half.", "The line was fitted to shifts from −1.47 to +2.45 mm/s, so one outside that range may be further off."], "structure": {"cell": {"a": 7.157, "c": 5.527}, "sites": [["Sr", "2a", 0, 0, 0], ["Au", "8g", 0.3042, 0.3042, 0], ["Zn", "2c", 0, 0.5, 0.25], ["In", "2d", 0, 0.5, 0.75]], "relaxed_in": "r²SCAN", "starting_structure": "a calculated one, made by putting other elements into a structure from the Materials Project or the Crystallography Open Database and relaxing it with the learned potential PET-OMat"}, "values": {"sites": {"Au": {"isomer_shift_mm_per_s": null, "quadrupole_splitting_mm_per_s": 1.27, "Vzz_1e21_V_per_m2": 12.0, "asymmetry": 0.07, "Vzz_axis": "at right angles to c (towards a neighbouring Sr)"}}}, "ground_state": {"method": "r²SCAN", "program": "dft", "energy_above_hull_meV_per_atom": 30, "magnetic_order": "none"}, "notes_on_the_results": {"notes": ["The parameters are for atoms at rest. Velocities are for the γ ray of 77.3 keV. The splitting has the sign of eQVzz, for the ground level's tabulated quadrupole moment Q of +547 mb (Stone, IAEA, INDC(NDS)-0833, 2021).", "At Au the isomer shift comes out as +3.08 mm/s.", "By Löwdin's projections in the DFT code, Au's d orbitals hold 9.72 electrons, and dxy + dx²−y² − (dxz + dyz)/2 − dz² is −0.01, with z along the axis of Vzz. These counts move charge from anions to cations, so they compare only between sites with like neighbours, and to about 0.03 electron. A positive imbalance makes Vzz more positive, but uneven p orbitals, which aren't counted, often outweigh it.", "The isomer shift is against a source in Pt, from the density at the nucleus by a straight line that is fitted to the measured shifts of 12 sites. It misses those by nearly a fifth of their range, so the shift isn't given as a value."]}, "run_times": {"this_property": ["r²SCAN single point with electric field gradients (7 atoms, 2,916 k-points): 2.5 min on 4 vCPUs (Intel Xeon).", "r²SCAN single point with electric field gradients on a coarser k-mesh as a check (7 atoms, 1,372 k-points): 77 s on 4 vCPUs (Intel Xeon).", "r²SCAN single point (7 atoms, 9×9×9 k-mesh): 24 s on 4 vCPUs (AMD EPYC).", "Together these used 17 vCPU-minutes."]}}